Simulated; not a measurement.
{"formula": "Au5GaBi", "space_group": "P4/mmm", "property": "orbital make-up of the electronic states", "method": {"name": "r²SCAN, with Löwdin's projections of the states", "program": "our DFT code", "known_error": "In our tests on 61 crystals, our DFT code and VASP agreed within 0.05 eV on a centre and 1 point on a share nine times in ten, but another choice of orbitals often changes a share by 10 to 60% of itself, and typically moves a centre by 0.1 eV, or by 0.3 for an early metal's d and 0.7 for a metal's p."}, "notes": ["Our DFT code projects the states on free atoms' orbitals, made orthogonal by Löwdin's method, and our own script averages over energy, so counts and shares are approximate.", "A shell's centre is the mean energy of the middle 80% of its filled states, over all its element's atoms, and its marks are the means around their 10% and 90% points. Its count includes its share of the bonds, so a formally empty shell has one too.", "Energies are from the Fermi level, and states are counted down to −12 eV, or −17 for Ga 4s, Ga 4p, Bi 6s and Bi 6p. A shell may have gaps between its marks, so its centre is a mean and needn't be a level. Weight in a distant band can pull a mark far out, and the centre too.", "Densities of states are of both spins, and are converged to about 5%, except beside narrow peaks and in dips. Those at the Fermi level are averaged over about 0.1 eV, so beside a steep edge they take in its tail.", "The rest of the states lies in shells that aren't named, such as most elements' outer s, or in no orbital, as between the atoms. Most metals' empty p shells aren't projected on, so their neighbours' counts and shares take in part of that weight.", "These states are calculated without spin–orbit coupling, which would split Au 5d and Bi 6p."], "structure": {"cell": {"a": 4.073, "c": 8.547}, "sites": [["Au", "1a", 0, 0, 0], ["Au", "4i", 0, 0.5, 0.2395], ["Ga", "1c", 0.5, 0.5, 0], ["Bi", "1b", 0, 0, 0.5]], "relaxed_in": "r²SCAN", "starting_structure": "a calculated one from the Alexandria database"}, "values": {"filled_shells": {"Au 5d": {"electrons_per_atom": 9.7, "centre_eV": -4.64, "lower_mark_eV": -6.4, "upper_mark_eV": -2.9}, "Ga 4s": {"electrons_per_atom": 1.5, "centre_eV": -6.33, "lower_mark_eV": -9.6, "upper_mark_eV": -1.0}, "Ga 4p": {"electrons_per_atom": 2.3, "centre_eV": -4.51, "lower_mark_eV": -7.6, "upper_mark_eV": -0.6}, "Bi 6s": {"electrons_per_atom": 1.9, "centre_eV": -11.08, "lower_mark_eV": -12.2, "upper_mark_eV": -3.9}, "Bi 6p": {"electrons_per_atom": 3.2, "centre_eV": -3.41, "lower_mark_eV": -6.6, "upper_mark_eV": -0.6}}, "states_at_the_fermi_level_per_eV_per_atom": 0.35, "mean_states_per_eV_per_atom_in_ranges_from_the_fermi_level": {"−1.5 to 0 eV": 0.36, "−0.3 to 0 eV": 0.32, "0 to 0.3 eV": 0.38, "0 to 1.5 eV": 0.35}, "shares_at_the_fermi_level_percent": {"Bi 6p": 27, "Au 5d": 21, "Ga 4p": 17, "Ga 4s": 6, "Bi 6s": 1, "the rest": 28}, "states_at_the_fermi_level_per_eV_per_atom_of_its_element": {"Au 5d": 0.11, "Ga 4s": 0.15, "Ga 4p": 0.43, "Bi 6s": 0.022, "Bi 6p": 0.66}}, "ground_state": {"method": "r²SCAN", "program": "our DFT code", "energy_above_hull_meV_per_atom": 100, "magnetic_order": "none"}, "notes_on_the_results": {"notes": ["Within 1.5 eV of the Fermi level the density of states, per eV and atom and averaged over about 0.1 eV, is highest (0.45) at −0.80 eV. Within 1.5 eV of the Fermi level it is lowest (0.27) at the lower end of that range."]}, "run_times": {"this_property": ["Our DFT code, r²SCAN single point with density of states (7 atoms, 324 k-points, 2,048-point k-mesh for the density of states): 24 s on 4 vCPUs (AMD EPYC)."]}}